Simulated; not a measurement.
{"formula": "Ba12Ga6Al", "space_group": "C2/m", "property": "relaxed structure and formation energy", "method": {"name": "r²SCAN", "program": "dft", "known_error": "On alloys and other crystals with few anions or none in our tests, it missed measured formation enthalpies by 0.05 eV per atom and volumes by 1.5% on average. Its competing phases and elements may have used any of our builds. Put on one zero, their energies agreed within 0.13 meV per atom in nine of ten, but about one magnetic run in fifty ended in another state."}, "notes": ["A learned potential took the relaxation's first steps, and DFT finished it. No distortion of lower symmetry was looked for, except any that an order of spins or orbitals brings, so the crystal may be unstable against one.", "The hull is built from a list of measured and predicted phases of these elements, in the same method. Most of those were relaxed by a learned potential and then loosely by DFT, which in a few left the potential's cell as it was.", "The states at the Fermi level are averaged over about 0.1 eV.", "A label such as Ba1 counts that element's sites, in the structure's order.", "The formation energy is relative to bcc Ba, α-Ga and fcc Al.", "Our list of phases has no other structure of this formula, so none was compared."], "caution": "Some of these results are doubtful; see the notes after them.", "values": {"formation_energy_eV_per_atom": -0.275, "energy_above_hull_meV_per_atom": 69, "cohesive_energy_eV_per_atom": 2.65, "band_gap_eV": 0.0, "states_at_fermi_level_per_eV_per_atom": 0.66, "unenhanced_sommerfeld_coefficient_mJ_per_K2_per_mol_of_atoms": 1.56, "density_g_per_cm3": 4.23, "volume_Å3_per_atom": 43.28, "magnetic_order": "ferrimagnetic", "kind_of_order_is_decided_in_this_method": true, "net_moment_μB_per_formula_unit": 0.27, "dimensions_of_bonding": 3, "is_polar": false, "nearest_neighbours_Å": {"Ga–Ga": 2.45, "Ba–Ga": 3.37, "Ba–Al": 4.06}, "neighbours": {"Ba1, Ba2, Ba7 and Ba8": "4 Ga (3 at 3.37 to 3.49 and 1 at 4.16 to 4.25 Å), 1 Al at 4.12 to 4.16 Å and 9 Ba at 4.35 to 4.48 Å", "Ba3, Ba4, Ba5, Ba6, Ba10, Ba13, Ba14, Ba15 and Ba16": "3 Ga at 3.37 to 3.55 Å, 1 Al at 4.06 to 4.26 Å and 9 Ba at 4.23 to 4.49 Å [more Ga from 4.34 Å]", "Ba9 and Ba12": "3 Ga at 3.38 to 3.57 Å, 1 Al at 4.26 to 4.28 Å and 8 Ba at 4.34 to 4.39 Å [1 more Ga at 4.33 to 4.35 Å]", "Ba11": "3 Ga (2 at 3.40 and 1 at 3.55 Å), 1 Al at 4.25 Å and 9 Ba at 4.36 to 4.51 Å [1 more Ga at 4.36 Å]", "Ga1, Ga2, Ga5, Ga6, Ga7, Ga8 and Ga11": "1 Ga at 2.46 to 2.59 Å and 6 Ba at 3.37 to 3.49 Å", "Ga3, Ga4, Ga9 and Ga10": "1 Ga at 2.45 to 2.48 Å and 7 Ba (6 at 3.40 to 3.57 and 1 at 4.16 to 4.25 Å)", "Al1 and Al2": "12 Ba at 4.06 to 4.28 Å [icosahedron]"}, "lowest_mixture_of_other_formulas": [{"formula": "Ba8Ga7", "space_group": "P2_13", "share_of_atoms": 0.602, "formation_energy_eV_per_atom": -0.468, "structure_is_from": "the Materials Project"}, {"formula": "Ba", "share_of_atoms": 0.241}, {"formula": "Ba4Ga2Al3", "space_group": "P6_3/mmc", "share_of_atoms": 0.158, "formation_energy_eV_per_atom": -0.398, "structure_is_from": "our own calculations"}], "energy_above_that_mixture_meV_per_atom": 69}, "structure": {"cell": {"a": 16.67, "b": 11.887, "c": 33.205, "beta": 91.34}, "sites": [["Ba", "4i", 0.0032, 0, 0.0983], ["Ba", "4i", 0.0069, 0, 0.5978], ["Ba", "4i", 0.1924, 0, 0.5045], ["Ba", "4i", 0.1925, 0, 0.0048], ["Ba", "4i", 0.304, 0, 0.2463], ["Ba", "4i", 0.3111, 0, 0.7457], ["Ba", "4i", 0.491, 0, 0.1518], ["Ba", "4i", 0.4939, 0, 0.6526], ["Ba", "8j", 0.0971, 0.1914, 0.2008], ["Ba", "8j", 0.0991, 0.1887, 0.7014], ["Ba", "8j", 0.0987, 0.3105, 0.4508], ["Ba", "8j", 0.1, 0.3093, 0.9513], ["Ba", "8j", 0.1571, 0.1974, 0.3294], ["Ba", "8j", 0.1575, 0.301, 0.0795], ["Ba", "8j", 0.158, 0.3007, 0.5793], ["Ba", "8j", 0.1605, 0.1999, 0.8294], ["Ga", "4g", 0, 0.1034, 0], ["Ga", "4h", 0, 0.1038, 0.5], ["Ga", "4i", 0.0479, 0, 0.2779], ["Ga", "4i", 0.0494, 0, 0.7798], ["Ga", "4i", 0.1971, 0, 0.4026], ["Ga", "4i", 0.1991, 0, 0.903], ["Ga", "4i", 0.3034, 0, 0.3485], ["Ga", "4i", 0.3051, 0, 0.8472], ["Ga", "4i", 0.4523, 0, 0.4713], ["Ga", "4i", 0.4539, 0, 0.9707], ["Ga", "8j", 0.0035, 0.3958, 0.7505], ["Al", "4i", 0.2486, 0, 0.1244], ["Al", "4i", 0.2494, 0, 0.6245]], "relaxed_in": "r²SCAN", "before_relaxation": {"source": "a calculated one from the Alexandria database", "space_group": "Im-3", "cell": {"a": 11.791}, "sites": [["Ba", "24g", 0, 0.1853, 0.2982], ["Ga", "12e", 0.1092, 0, 0.5], ["Al", "2a", 0, 0, 0]]}}, "notes_on_the_results": {"notes": ["The crystal's relaxation began in space group Im-3 with 19 atoms in the primitive cell, and didn't keep that symmetry.", "DFT often gives a metal weak moments that the real one lacks, so this one's may not be real.", "Against the structure on which the magnetic orders were first compared, the lowest one's relaxation strains the crystal by up to 1.6% and shifts atoms by up to 0.15 Å."]}, "run_times": {"relaxation_and_ground_state": ["The learned potential PET-MAD, first guess at the structure, which DFT may not use (19 atoms): 15 s on 4 vCPUs (Intel Xeon).", "r²SCAN single point, 2 runs (19 atoms): 11 s (4×4×4 k-mesh, light settings) and 71 s (3×3×3 k-mesh, spin-polarised) on 4 vCPUs (Intel Xeon).", "r²SCAN single point, 5 runs (spin-polarised, light settings): from 29 s (19 atoms, 4×4×4 k-mesh) to 5.3 min (76 atoms, 16 k-points) on 16 vCPUs (Intel Xeon), summing to 11 min.", "r²SCAN relaxation, 9 runs: from 14 s (19 atoms, 5×5×5 k-mesh, 2 steps) to 39 min (76 atoms, 15 k-points, spin-polarised, 14 steps) on 16 vCPUs, summing to 64 min.", "r²SCAN single point with band energies (76 atoms, 30 k-points, bands at 39 k-points, spin-polarised): 22 min on 16 vCPUs (Intel Xeon).", "Together these used 26 vCPU-hours."]}}